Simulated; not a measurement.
{"material": "amorphous Zr₀.₉Nb₀.₁O₁.₄₉N₀.₃₇ on SiGe", "family": "amorphous insulators on silicon, germanium and other cubic channels", "design": {"channel": "SiGe", "host": "Zr", "guest": "Nb", "share": 0.1, "nitrogen": 0.2}, "what": "one cell of amorphous Zr₀.₉Nb₀.₁O₁.₄₉N₀.₃₇", "formula": "Nb4Zr33N14O55", "method": "Quenched from the melt with the learned potential PET-MAD, which also gave the vibrations, and relaxed with its cell in r²SCAN (our DFT code). The gap with vibrations is from one snapshot, so its difference from the gap at rest is noisy. A gap is at Γ. It passes over one filled level for every 20 anions, and up to as many empty ones that are spread over fewer than ten atoms. The optical permittivity is from r²SCAN in VASP.", "check_against_measurements": {"summary": "This method failed its check, against internal photoemission from one group on 12 channels and photoemission from seven groups on silicon. Between channels, a change in the insulator's conduction edge over the channel's valence edge was 0.68 eV off (root mean square), where 0.5 was allowed and predicting no change gives 0.70. A change of insulator was 0.69 eV off for electrons, against 0.64, and 0.87 for holes, against 0.92. Without silica, both were about twice as far off as predicting no change. Against internal photoemission, the conduction edges of insulators other than silica lay 0.5 eV too low on silicon, on average, and 0.5 eV too high on germanium. Barriers for holes were 0.7 eV too high on average, and Al₂O₃'s and HfO₂'s on silicon 0.9 to 2.3 eV too high. Nine of the alloy channels weren't compared, SiGe among them. The channel's gap, which the barrier for electrons subtracts, is unchecked, as are the density, the permittivity and the bonds.", "properties": {}}, "caveats": ["By our own rule, a cell is partly crystallised if its cations' strongest Bragg peak is over half a perfect crystal's. Glassy ones have 0.15 to 0.4 of it, and some lie between.", "The hybrid's gaps of these glasses can miss those of real films by about 2 eV either way. Silica's is 9.9 eV against a measured 8.9 (Afanas'ev and Stesmans, 2000)."], "quench_ps": 13.8, "partly_crystallised": false, "density_g_cm3": 5.408, "optical_permittivity_zz": 5.369, "gap_ev": {"r2scan": 3.227, "hse06": 4.113, "dielectric_dependent_pbe0": 4.348, "dielectric_dependent_pbe0_with_vibrations": 4.078}, "cations": {"Nb": {"anions_around": 6.5, "median_bond_angstrom": 2.021}, "Zr": {"anions_around": 6.333, "median_bond_angstrom": 2.138}}, "largest_force_left_ev_angstrom": 0.02, "structure_from_learned_potential": {"lattice_angstrom": [[11.236, 0.0, 0.0], [0.0, 11.236, 0.0], [0.0, 0.0, 11.236]], "sites_fractional": [["Zr", 0.252, 0.8114, 0.4295], ["Zr", 0.6874, 0.8919, 0.2944], ["Nb", 0.8866, 0.0943, 0.2953], ["O", 0.7371, 0.052, 0.6537], ["O", 0.3023, 0.6902, 0.8397], ["Zr", 0.6551, 0.4407, 0.5008], ["O", 0.7201, 0.9335, 0.8959], ["Zr", 0.609, 0.8757, 0.0236], ["N", 0.3228, 0.0533, 0.1528], ["O", 0.3524, 0.4716, 0.363], ["O", 0.8278, 0.5603, 0.2037], ["Zr", 0.4502, 0.3946, 0.2122], ["N", 0.3777, 0.7499, 0.558], ["Zr", 0.1221, 0.9823, 0.827], ["N", 0.2521, 0.9472, 0.6916], ["O", 0.5051, 0.5582, 0.1263], ["O", 0.8195, 0.1978, 0.421], ["O", 0.7422, 0.812, 0.5783], ["O", 0.086, 0.8854, 0.4763], ["Zr", 0.6644, 0.099, 0.4879], ["O", 0.2004, 0.2332, 0.2941], ["Zr", 0.9444, 0.3104, 0.5009], ["N", 0.4375, 0.8283, 0.9887], ["N", 0.0406, 0.2082, 0.6362], ["O", 0.4476, 0.2357, 0.3135], ["Zr", 0.5029, 0.1072, 0.1916], ["Zr", 0.4141, 0.2513, 0.4914], ["Zr", 0.5728, 0.7577, 0.5186], ["O", 0.2679, 0.6802, 0.0761], ["Nb", 0.0877, 0.6004, 0.6072], ["Zr", 0.3567, 0.5546, 0.5238], ["O", 0.4884, 0.5597, 0.8251], ["O", 0.6944, 0.7765, 0.1489], ["N", 0.7888, 0.2181, 0.8918], ["O", 0.9871, 0.0845, 0.8888], ["O", 0.4898, 0.1114, 0.5701], ["Zr", 0.9174, 0.8536, 0.5362], ["O", 0.813, 0.2843, 0.6421], ["O", 0.2384, 0.118, 0.8614], ["Zr", 0.2548, 0.5928, 0.2484], ["Zr", 0.3037, 0.2436, 0.9848], ["O", 0.4978, 0.951, 0.7483], ["O", 0.8227, 0.9658, 0.4213], ["O", 0.8049, 0.5311, 0.9068], ["Zr", 0.3407, 0.8546, 0.1475], ["Zr", 0.1402, 0.6951, 0.9198], ["O", 0.0743, 0.5359, 0.9382], ["Zr", 0.9979, 0.8508, 0.173], ["O", 0.6077, 0.2715, 0.4799], ["N", 0.3571, 0.7419, 0.295], ["Zr", 0.1211, 0.3489, 0.7316], ["O", 0.1427, 0.8755, 0.9616], ["O", 0.2785, 0.3668, 0.8537], ["O", 0.8577, 0.1909, 0.1662], ["O", 0.6616, 0.0821, 0.2978], ["Zr", 0.603, 0.214, 0.9421], ["Zr", 0.9413, 0.2198, 0.0031], ["O", 0.076, 0.5572, 0.2102], ["O", 0.1322, 0.2349, 0.0531], ["O", 0.1703, 0.869, 0.235], ["N", 0.0089, 0.4523, 0.6286], ["O", 0.5662, 0.7428, 0.7094], ["O", 0.9459, 0.7538, 0.3053], ["Zr", 0.8928, 0.1285, 0.7316], ["O", 0.6051, 0.4597, 0.314], ["Zr", 0.9489, 0.5734, 0.3522], ["Zr", 0.3765, 0.8118, 0.7294], ["N", 0.4813, 0.2664, 0.0785], ["O", 0.8399, 0.9494, 0.1988], ["O", 0.6682, 0.7176, 0.3637], ["O", 0.2728, 0.1921, 0.6009], ["O", 0.0844, 0.7049, 0.7396], ["Zr", 0.126, 0.0573, 0.5529], ["O", 0.5818, 0.9272, 0.4491], ["Zr", 0.9302, 0.5504, 0.0393], ["Nb", 0.6753, 0.6222, 0.8104], ["O", 0.6027, 0.0629, 0.0453], ["Zr", 0.7996, 0.3778, 0.7944], ["N", 0.2811, 0.4243, 0.1424], ["Zr", 0.1167, 0.3621, 0.1925], ["O", 0.6174, 0.689, 0.9569], ["N", 0.9852, 0.9726, 0.6704], ["O", 0.6214, 0.3777, 0.8538], ["Zr", 0.6571, 0.6071, 0.222], ["O", 0.8246, 0.4636, 0.4474], ["O", 0.0363, 0.0435, 0.1946], ["Zr", 0.432, 0.6477, 0.9757], ["O", 0.5209, 0.9166, 0.2001], ["O", 0.2622, 0.0149, 0.4117], ["O", 0.2333, 0.5044, 0.6552], ["N", 0.4571, 0.2073, 0.8385], ["O", 0.7811, 0.738, 0.7854], ["O", 0.0274, 0.3962, 0.3614], ["N", 0.1802, 0.6323, 0.4476], ["Nb", 0.195, 0.0722, 0.264], ["O", 0.7022, 0.5063, 0.679], ["O", 0.5408, 0.5828, 0.5032], ["Zr", 0.4496, 0.3912, 0.7768], ["O", 0.9593, 0.3819, 0.0911], ["O", 0.9829, 0.3288, 0.8454], ["N", 0.4447, 0.395, 0.5979], ["Zr", 0.3773, 0.0902, 0.7208], ["O", 0.9833, 0.7271, 0.0428], ["O", 0.9494, 0.67, 0.5206], ["Zr", 0.68, 0.8957, 0.7347], ["O", 0.0271, 0.1243, 0.4065]]}, "structure_after_r2scan": {"lattice_angstrom": [[10.934, 0.06, -0.412], [0.06, 11.437, 0.143], [-0.412, 0.143, 10.964]], "sites_fractional": [["Zr", 0.2467, 0.8176, 0.4273], ["Zr", 0.6865, 0.8771, 0.3031], ["Nb", 0.8635, 0.093, 0.2845], ["O", 0.7412, 0.0504, 0.6532], ["O", 0.2856, 0.6902, 0.8279], ["Zr", 0.6507, 0.4363, 0.5047], ["O", 0.7533, 0.9618, 0.9019], ["Zr", 0.627, 0.8837, 0.0156], ["N", 0.3187, 0.0561, 0.1433], ["O", 0.3334, 0.456, 0.3572], ["O", 0.8337, 0.5579, 0.198], ["Zr", 0.4584, 0.3858, 0.2125], ["N", 0.3781, 0.7473, 0.559], ["Zr", 0.1423, 0.998, 0.8313], ["N", 0.2632, 0.9509, 0.6951], ["O", 0.4543, 0.5745, 0.1676], ["O", 0.817, 0.1908, 0.4227], ["O", 0.7616, 0.7983, 0.616], ["O", 0.0859, 0.8842, 0.484], ["Zr", 0.6536, 0.0994, 0.4887], ["O", 0.2204, 0.2268, 0.3299], ["Zr", 0.9272, 0.3231, 0.4949], ["N", 0.4529, 0.8053, 0.9766], ["N", 0.0335, 0.2127, 0.623], ["O", 0.4539, 0.226, 0.304], ["Zr", 0.5038, 0.1025, 0.1814], ["Zr", 0.3917, 0.2533, 0.4748], ["Zr", 0.5787, 0.744, 0.5267], ["O", 0.2565, 0.6844, 0.065], ["Nb", 0.0807, 0.5998, 0.614], ["Zr", 0.3471, 0.553, 0.5227], ["O", 0.4772, 0.5651, 0.818], ["O", 0.6947, 0.7708, 0.1466], ["N", 0.8048, 0.2291, 0.8846], ["O", 1.0, 0.0881, 0.8942], ["O", 0.4775, 0.1046, 0.5532], ["Zr", 0.9283, 0.8522, 0.5614], ["O", 0.7982, 0.302, 0.6355], ["O", 0.2553, 0.1334, 0.858], ["Zr", 0.2733, 0.6012, 0.2369], ["Zr", 0.3005, 0.259, 0.0035], ["O", 0.5129, 0.9491, 0.7669], ["O", 0.8299, 0.95, 0.4234], ["O", 0.823, 0.539, 0.9035], ["Zr", 0.3316, 0.8616, 0.1241], ["Zr", 0.1228, 0.709, 0.9054], ["O", 0.0823, 0.5469, 0.9328], ["Zr", 0.9799, 0.8616, 0.1498], ["O", 0.5987, 0.271, 0.481], ["N", 0.3416, 0.7589, 0.2844], ["Zr", 0.1297, 0.3422, 0.727], ["O", 0.1723, 0.8815, 0.9668], ["O", 0.2911, 0.3651, 0.8508], ["O", 0.8202, 0.1992, 0.1563], ["O", 0.6616, 0.0726, 0.3007], ["Zr", 0.6272, 0.2219, 0.9435], ["Zr", 0.9497, 0.2079, 0.0206], ["O", 0.0887, 0.5521, 0.2051], ["O", 0.1434, 0.2154, 0.099], ["O", 0.1556, 0.8971, 0.2186], ["N", 0.9964, 0.4595, 0.6462], ["O", 0.5704, 0.7377, 0.7145], ["O", 0.956, 0.7523, 0.2792], ["Zr", 0.8954, 0.1359, 0.732], ["O", 0.6122, 0.4545, 0.3077], ["Zr", 0.9616, 0.5821, 0.3492], ["Zr", 0.3843, 0.8091, 0.738], ["N", 0.4879, 0.2702, 0.0727], ["O", 0.815, 0.9508, 0.1868], ["O", 0.6706, 0.7079, 0.3656], ["O", 0.2679, 0.1924, 0.5989], ["O", 0.05, 0.7248, 0.7228], ["Zr", 0.1261, 0.0612, 0.5427], ["O", 0.5871, 0.9118, 0.4585], ["Zr", 0.9502, 0.5479, 0.0489], ["Nb", 0.6554, 0.6028, 0.8382], ["O", 0.5936, 0.0638, 0.0297], ["Zr", 0.8239, 0.3927, 0.7904], ["N", 0.2828, 0.4048, 0.1212], ["Zr", 0.1355, 0.3602, 0.2189], ["O", 0.6088, 0.5829, 0.0137], ["N", 0.9986, 0.9856, 0.6764], ["O", 0.6373, 0.3979, 0.8612], ["Zr", 0.6546, 0.6034, 0.2056], ["O", 0.8202, 0.4708, 0.4471], ["O", 0.0048, 0.058, 0.1569], ["Zr", 0.4168, 0.634, 0.9808], ["O", 0.5212, 0.9153, 0.1873], ["O", 0.2539, 0.0112, 0.4036], ["O", 0.2311, 0.5035, 0.6565], ["N", 0.4959, 0.2131, 0.8109], ["O", 0.7065, 0.7533, 0.8926], ["O", 0.0334, 0.4023, 0.3732], ["N", 0.1717, 0.6316, 0.4451], ["Nb", 0.182, 0.077, 0.2425], ["O", 0.7014, 0.525, 0.6863], ["O", 0.5311, 0.5775, 0.4923], ["Zr", 0.4575, 0.3876, 0.7711], ["O", 0.9773, 0.3734, 0.0961], ["O", 0.0094, 0.32, 0.8518], ["N", 0.4395, 0.3912, 0.5887], ["Zr", 0.3936, 0.0908, 0.7176], ["O", 0.9793, 0.7342, 0.0244], ["O", 0.9454, 0.6708, 0.5086], ["Zr", 0.6896, 0.8936, 0.7506], ["O", 0.0236, 0.1071, 0.3758]]}, "run_times": ["r²SCAN and HSE06 on the channel's crystal in our DFT code (8 atoms): 40 s on 16 vCPUs (AMD EPYC).", "melt, quench and vibrations of the glass with PET-MAD, 6 runs (106 atoms): 1,723 to 1,831 s each on 4 vCPUs (Intel Xeon).", "r²SCAN relaxation of the glass in our DFT code, 6 runs (106 atoms): 242 to 762 s each on 16 vCPUs (AMD EPYC, Intel Xeon).", "levels of the glass in our DFT code, once with HSE06 and twice with dielectric-dependent PBE0, 6 runs (106 atoms): 214 to 506 s each on 16 vCPUs (AMD EPYC, Intel Xeon).", "melt and quench of the insulator on the channel with PET-MAD, 10 runs (220 atoms): 772 to 1,975 s each on 16 vCPUs (AMD EPYC, Intel Xeon).", "r²SCAN relaxation of the stack in our DFT code, 10 runs (220 atoms): 155 to 666 s each on 16 vCPUs (AMD EPYC, Intel Xeon)."]}